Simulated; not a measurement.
{"formula": "Ba2In3Sn2", "space_group": "C2/m", "property": "plasma frequency and Fermi velocity", "method": {"name": "r²SCAN", "program": "The DFT code and BoltzTraP2 26.3.1", "known_error": "In our tests on 28 metals, its plasma frequencies missed the measured ones by 13% in the median and were mostly too high, most of all in the magnets Fe and FeSn, at 1.7 and 2.6 times the measured."}, "notes": ["BoltzTraP2 interpolated the bands from 1842 irreducible k-points. The sums over the Fermi surface are at 300 K, without spin–orbit coupling. The plasma frequency is Drude's, unscreened. All electrons are taken to have one mean free path λ, which isn't calculated. Correlations that make electrons heavier are left out."], "structure": {"cell": {"a": 12.278, "b": 4.906, "c": 7.964, "beta": 109.33}, "sites": [["Ba", "4i", 0.3574, 0, 0.2197], ["In", "2a", 0, 0, 0], ["In", "4i", 0.0984, 0, 0.4265], ["Sn", "4i", 0.3378, 0, 0.7324]], "relaxed_in": "r²SCAN", "starting_structure": "a calculated one from the Alexandria database"}, "values": {"plasma_frequency_eV": 3.19, "rms_fermi_velocity_1e5_m_per_s": 6.11, "resistivity_times_mean_free_path_1e-16_ohm_m2": 31.3, "lowest_plasma_frequency_eV": 1.87, "highest_plasma_frequency_eV": 3.84, "resistivity_times_mean_free_path_along_best_axis_1e-16_ohm_m2": 23.5, "resistivity_times_mean_free_path_along_worst_axis_1e-16_ohm_m2": 78.3}, "ground_state": {"method": "r²SCAN", "program": "dft", "energy_above_hull_meV_per_atom": 65, "magnetic_order": "none"}, "notes_on_the_results": {"notes": ["The plasma frequency is 3.84 eV at 18° from [101], 3.52 along b and 1.87 at 7° from [10−1], with a root mean square of 3.19. On their own k-mesh, these sums have 0.34 states per eV and atom at the Fermi level.", "The resistivity times λ is 23.5 × 10⁻¹⁶ Ω m² at 19° from [101], 24.6 along b and 78.3 at 6° from [10−1], with a harmonic mean of 31.3."]}, "run_times": {"this_property": ["r²SCAN single point with band energies, 7 runs (7 atoms, 240 k-points): from 9 s (bands at 109 k-points) to 31 s (bands at 1,842 k-points) on 16 vCPUs (AMD EPYC), summing to 1.9 min.", "BoltzTraP2, band interpolation and Boltzmann transport, 4 runs (7 atoms, 5 bands): from 3 s (109 irreducible k-points) to 18 s (1,842 irreducible k-points) on 4 vCPUs (AMD EPYC), summing to 32 s.", "Together these used 33 vCPU-minutes."]}}